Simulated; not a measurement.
{"material": "amorphous SiO₂/largely crystalline HfO₂ with an oxide layer of 75% Sn and 25% W", "family": "dipole layers between amorphous silica and largely crystalline hafnia", "design": {"dopant": "Sn", "codopant": "W", "share": 25}, "added_cations_1e14_per_cm2": {"Sn": 5.44, "W": 1.81}, "method": "Learned potentials made this structure. NEP89 quenched the two films, and PET-MAD relaxed them, and then, with every mass set to 25 u, melted the middle of the stack at 5000 K, held it at 3200 K for 4.5 ps, cooled it to 1400 K in 9 ps and then to 100 K, and relaxed it. r²SCAN at 500 eV (PAW, Γ point, dipole correction) then relaxed it for up to 12 steps, towards 0.12 eV/Å. Atoms tagged 0 stayed where the potentials put them, and those tagged 2 moved as one body. The undoped stacks' and crystalline oxides' values were calculated beforehand in the DFT code, with the same PAW files. A threshold shift is the vacuum step of a blank, which is the same stack with a layer of HfO₂, less this stack's.", "check_against_measurements": "This method missed its check: for six elements, differences between mean shifts were 0.32 V off, where 0.25 was allowed and predicting no change gives 0.44. That supports a large change's direction, and not its size. The other quantities are unchecked. No measured shift was compared for Sn. No measured shift was compared for W.", "limits": "There is no silicon channel, gate metal or fixed charge, and the layer was put at the interface by hand. The potentials have no explicit long-range electrostatics. PET-MAD's energies favour large dipoles more than r²SCAN's do, so it probably exaggerates differences between layers. The slab's free faces can set its gap. The melt's height is fixed by an assumed volume for each oxide, which the added thickness mostly repeats.", "note": "This is one small glass. Its step scatters from glass to glass by 0.6 to 1.2 V, depending on the layer, so only the mean of many is a prediction. A state's shares are as the DFT code divides it among the atoms, and another division would give other shares.", "zero_of_the_shifts": "The blank only adds HfO₂ to HfO₂, which should shift nothing, yet its vacuum step lies 0.26 ± 0.05 V from that of the stack with no layer, for an unknown cause. So the zero of these shifts is unsure by about that much, and those from the blank were mostly more negative than the measured ones. This layer's mean shift is negative from the blank and positive from the stack with no layer, so the calculation doesn't show which way it moves a threshold.", "threshold_shift_of_all_cells_V": {"mean": -0.111, "standard_error": 0.076, "cells": 116, "mean_from_the_stack_with_no_layer": 0.153}, "r2SCAN": {"vacuum_step_hafnia_less_silica_eV": -2.324, "slab_gap_eV": 2.569, "highest_filled_state_shares": {"O": 0.95, "Si": 0.04, "Hf": 0.0, "W": 0.0, "Sn": 0.01}, "lowest_empty_state_shares": {"O": 0.53, "Si": 0.02, "Hf": 0.06, "W": 0.18, "Sn": 0.22}, "threshold_shift_V": 0.985, "largest_force_left_eV_per_angstrom": 0.53, "dopants": {"Sn": {"effective_coordination_number": 5.06, "oxygen_bond_angstrom": 2.033, "share_of_its_oxygens_on_Si": 0.46, "share_of_its_oxygens_on_Hf": 0.43}, "W": {"effective_coordination_number": 4.02, "oxygen_bond_angstrom": 1.803, "share_of_its_oxygens_on_Si": 0.11, "share_of_its_oxygens_on_Hf": 0.56}}, "Si_O_Si_bridges": 41, "oxygens_on_one_Si": 14, "O_O_bonds": 0}, "structure_from_the_learned_potentials": {"cell_angstrom": [10.5, 10.5, 30.0], "elements": "O Si O O O O Si O O O Si O O O Si O O Si O Si O Si O O O Si O Si Si O Si Si O O O O Si O O O O O Si O O O O O Si Si Si Si O O O O O O O O Si O O Si Si Si O O Si O Si O Hf O O O Hf Hf Hf O O O Hf Hf O O O Hf Hf O O Hf O O O O Hf O O Hf Hf Hf O O O O O O Hf O Hf O O O O O Hf O Hf Hf O Hf O Hf O O O O O O Hf O Hf O O O O O Hf Hf O O O O W Sn O O O W Sn O O Sn O O Sn O O O Sn O O Sn O O O O O O", "tags": "10101111011001011011101010001011110111000010000100101010010000010110110022222221112212211212111112211222112221112121212121212121221122121211121111111111111111111111111111", "positions_angstrom": [[6.602, 1.306, 11.495], [9.276, 6.598, 9.008], [0.995, 10.331, 10.092], [2.996, 5.014, 5.291], [0.456, 1.073, 12.444], [9.779, 7.452, 13.942], [10.433, 3.788, 15.492], [10.217, 9.107, 12.009], [1.563, 6.036, 7.022], [8.508, 5.964, 10.364], [10.427, 0.052, 11.298], [9.256, 2.443, 7.575], [2.486, 1.594, 9.015], [6.852, 1.198, 14.201], [8.118, 1.306, 7.464], [9.045, 0.652, 10.72], [2.166, 6.514, 16.012], [5.619, 5.34, 8.562], [3.125, 0.305, 11.471], [2.579, 0.253, 9.954], [1.769, 8.861, 13.702], [3.418, 9.474, 7.545], [4.063, 3.842, 15.104], [8.483, 7.932, 8.489], [4.781, 2.346, 13.039], [4.455, 5.193, 5.994], [5.246, 6.572, 5.631], [1.819, 4.564, 6.358], [5.861, 1.047, 12.923], [4.248, 5.209, 7.652], [3.625, 2.539, 14.259], [1.653, 3.927, 10.183], [9.638, 5.223, 15.291], [1.968, 5.534, 10.264], [0.328, 7.123, 8.954], [8.942, 5.119, 12.704], [0.478, 8.076, 13.009], [3.174, 3.333, 10.494], [0.644, 3.569, 8.862], [4.739, 2.2, 7.708], [10.146, 8.079, 6.58], [4.772, 8.794, 6.969], [8.964, 6.042, 14.03], [6.522, 4.073, 8.043], [7.016, 1.912, 6.43], [3.622, 9.763, 9.148], [6.17, 6.789, 8.089], [5.142, 10.1, 13.12], [5.922, 2.996, 6.952], [5.887, 7.631, 6.716], [7.809, 1.66, 10.426], [8.675, 8.676, 7.064], [3.467, 1.235, 15.202], [8.685, 10.321, 7.113], [0.714, 3.487, 11.463], [0.257, 4.085, 6.255], [2.465, 3.141, 6.879], [2.322, 2.752, 13.372], [2.119, 8.528, 7.398], [7.323, 1.287, 8.879], [10.026, 3.853, 7.708], [3.101, 0.407, 6.812], [5.366, 3.873, 5.692], [8.033, 4.719, 11.383], [0.922, 7.451, 7.461], [0.833, 2.596, 12.807], [8.275, 3.232, 10.657], [9.201, 5.213, 8.109], [2.472, 6.355, 11.584], [5.255, 5.397, 10.081], [3.167, 1.871, 7.56], [7.318, 8.254, 6.226], [9.735, 2.511, 23.18], [8.38, 9.515, 24.64], [3.13, 6.011, 24.65], [8.38, 6.01, 24.642], [9.748, 6.01, 23.173], [7.079, 4.258, 24.279], [9.748, 9.512, 23.171], [9.398, 5.957, 21.079], [1.809, 7.231, 18.612], [4.768, 7.422, 14.21], [1.833, 7.761, 24.28], [7.085, 7.762, 24.271], [3.751, 4.993, 18.777], [8.322, 0.775, 22.69], [5.93, 2.513, 24.708], [3.207, 4.521, 16.745], [8.214, 7.931, 20.573], [3.072, 4.253, 22.699], [7.47, 8.764, 18.694], [1.826, 0.763, 24.287], [1.756, 2.321, 20.77], [9.077, 4.481, 18.956], [4.689, 6.1, 16.686], [6.751, 0.813, 19.124], [5.624, 9.598, 19.376], [0.678, 2.511, 24.709], [5.601, 4.259, 22.895], [5.49, 2.383, 19.232], [2.855, 4.292, 20.553], [4.496, 6.011, 23.177], [0.352, 4.259, 22.897], [5.94, 6.016, 24.7], [8.433, 10.345, 16.441], [9.486, 2.559, 20.903], [3.084, 7.763, 22.696], [5.6, 0.765, 22.895], [4.484, 2.512, 23.186], [1.766, 9.298, 20.432], [2.687, 0.492, 20.594], [4.154, 0.611, 19.205], [5.941, 9.51, 24.701], [7.055, 5.875, 17.147], [5.611, 7.763, 22.883], [5.255, 0.034, 17.105], [7.079, 0.764, 24.278], [4.22, 5.949, 21.05], [4.495, 9.513, 23.179], [9.204, 9.494, 17.97], [3.122, 2.514, 24.668], [3.016, 7.699, 20.569], [8.323, 4.252, 22.691], [7.867, 4.358, 20.624], [0.689, 6.015, 24.704], [6.42, 8.41, 16.082], [3.129, 9.514, 24.651], [4.298, 2.781, 20.846], [0.352, 0.766, 22.896], [3.071, 0.775, 22.7], [5.503, 6.042, 18.739], [1.202, 4.165, 19.068], [1.827, 4.258, 24.286], [8.372, 2.513, 24.659], [9.503, 0.765, 18.974], [0.363, 7.762, 22.887], [6.955, 2.554, 20.835], [8.335, 7.763, 22.686], [8.145, 0.784, 20.634], [0.148, 5.933, 19.51], [9.383, 9.581, 21.067], [0.688, 9.508, 24.702], [6.953, 6.276, 20.264], [9.474, 3.058, 16.605], [5.915, 6.922, 15.427], [3.37, 0.877, 17.18], [1.079, 6.744, 12.327], [4.572, 7.835, 19.081], [9.665, 7.638, 19.069], [1.792, 7.947, 16.958], [0.347, 2.317, 19.307], [1.7, 1.012, 18.412], [10.394, 3.049, 14.056], [3.46, 9.209, 12.634], [2.899, 9.332, 16.837], [6.559, 4.51, 12.084], [6.773, 0.772, 16.11], [3.425, 5.392, 12.491], [6.682, 2.545, 17.061], [7.4, 6.316, 14.453], [4.661, 4.211, 11.522], [3.274, 7.757, 11.329], [0.141, 8.572, 16.732], [7.906, 4.104, 17.296], [6.423, 4.176, 19.015], [3.918, 2.774, 17.698], [6.851, 9.511, 20.968], [4.23, 9.462, 21.069], [1.407, 3.9, 16.139], [1.653, 6.056, 20.831]]}, "structure_after_r2SCAN": {"cell_angstrom": [10.5, 10.5, 30.0], "elements": "O Si O O O O Si O O O Si O O O Si O O Si O Si O Si O O O Si O Si Si O Si Si O O O O Si O O O O O Si O O O O O Si Si Si Si O O O O O O O O Si O O Si Si Si O O Si O Si O Hf O O O Hf Hf Hf O O O Hf Hf O O O Hf Hf O O Hf O O O O Hf O O Hf Hf Hf O O O O O O Hf O Hf O O O O O Hf O Hf Hf O Hf O Hf O O O O O O Hf O Hf O O O O O Hf Hf O O O O W Sn O O O W Sn O O Sn O O Sn O O O Sn O O Sn O O O O O O", "tags": "10101111011001011011101010001011110111000010000100101010010000010110110022222221112212211212111112211222112221112121212121212121221122121211121111111111111111111111111111", "positions_angstrom": [[6.508, 1.429, 11.295], [9.276, 6.598, 9.008], [0.971, 10.36, 10.083], [2.996, 5.014, 5.291], [0.489, 1.161, 12.415], [9.809, 7.446, 13.955], [10.5, 3.876, 15.401], [10.334, 9.171, 12.1], [1.563, 6.036, 7.022], [8.506, 5.988, 10.351], [10.448, 0.094, 11.316], [9.256, 2.443, 7.575], [2.486, 1.594, 9.015], [6.866, 1.653, 13.888], [8.118, 1.306, 7.464], [9.013, 0.644, 10.8], [2.151, 6.739, 15.644], [5.619, 5.34, 8.562], [3.09, 0.285, 11.49], [2.572, 0.247, 9.952], [1.817, 8.856, 13.903], [3.418, 9.474, 7.545], [4.126, 4.141, 14.766], [8.483, 7.932, 8.489], [4.679, 2.528, 12.755], [4.455, 5.193, 5.994], [5.246, 6.572, 5.631], [1.819, 4.564, 6.358], [5.814, 1.261, 12.731], [4.248, 5.209, 7.652], [3.585, 2.838, 13.985], [1.603, 4.018, 10.162], [9.398, 5.195, 15.212], [1.923, 5.624, 10.27], [0.328, 7.123, 8.954], [8.97, 5.116, 12.641], [0.546, 8.109, 13.086], [3.11, 3.423, 10.45], [0.644, 3.569, 8.862], [4.739, 2.2, 7.708], [10.146, 8.079, 6.58], [4.772, 8.794, 6.969], [8.897, 6.122, 13.875], [6.522, 4.073, 8.043], [7.016, 1.912, 6.43], [3.622, 9.763, 9.148], [6.17, 6.789, 8.089], [5.181, 10.324, 13.081], [5.922, 2.996, 6.952], [5.887, 7.631, 6.716], [7.832, 1.686, 10.384], [8.675, 8.676, 7.064], [3.45, 1.507, 14.858], [8.685, 10.321, 7.113], [0.582, 3.594, 11.393], [0.257, 4.085, 6.255], [2.465, 3.141, 6.879], [2.225, 3.082, 13.223], [2.119, 8.528, 7.398], [7.323, 1.287, 8.879], [10.026, 3.853, 7.708], [3.101, 0.407, 6.812], [5.366, 3.873, 5.692], [8.047, 4.711, 11.314], [0.922, 7.451, 7.461], [0.75, 2.713, 12.726], [8.344, 3.24, 10.6], [9.201, 5.213, 8.109], [2.487, 6.445, 11.558], [5.24, 5.514, 10.064], [3.167, 1.871, 7.56], [7.318, 8.254, 6.226], [9.841, 3.125, 22.644], [8.486, 10.128, 24.105], [3.235, 6.624, 24.115], [8.485, 6.624, 24.106], [9.854, 6.623, 22.638], [7.184, 4.872, 23.744], [9.853, 10.126, 22.636], [9.544, 6.574, 20.557], [1.901, 7.857, 18.012], [4.709, 7.827, 13.874], [1.939, 8.374, 23.744], [7.19, 8.375, 23.736], [3.864, 5.414, 18.346], [8.427, 1.388, 22.154], [6.036, 3.126, 24.172], [3.272, 4.971, 16.34], [8.328, 8.525, 20.049], [3.177, 4.867, 22.163], [7.612, 9.386, 18.188], [1.931, 1.376, 23.752], [1.782, 2.918, 20.139], [9.152, 5.282, 18.409], [4.683, 6.617, 16.305], [6.837, 1.458, 18.609], [5.738, 10.18, 18.841], [0.783, 3.125, 24.174], [5.706, 4.872, 22.36], [5.552, 2.992, 18.819], [2.859, 4.838, 20.047], [4.601, 6.625, 22.642], [0.458, 4.872, 22.361], [6.046, 6.63, 24.164], [8.624, 10.896, 15.918], [9.565, 3.228, 20.241], [3.19, 8.377, 22.16], [5.705, 1.379, 22.36], [4.589, 3.126, 22.651], [1.84, 9.883, 19.945], [2.727, 1.09, 20.096], [4.24, 1.173, 18.767], [6.047, 10.123, 24.166], [7.041, 6.464, 16.733], [5.716, 8.376, 22.348], [5.418, 0.509, 16.722], [7.184, 1.377, 23.743], [4.363, 6.566, 20.473], [4.601, 10.126, 22.644], [9.382, 10.03, 17.458], [3.227, 3.128, 24.132], [3.107, 8.324, 20.031], [8.428, 4.866, 22.156], [8.019, 4.925, 20.113], [0.794, 6.628, 24.168], [6.482, 8.863, 15.619], [3.235, 10.128, 24.116], [4.348, 3.34, 20.401], [0.457, 1.379, 22.361], [3.176, 1.388, 22.165], [5.532, 6.588, 18.427], [1.296, 4.789, 18.503], [1.932, 4.872, 23.751], [8.478, 3.126, 24.123], [9.62, 1.235, 18.519], [0.468, 8.375, 22.351], [7.046, 3.143, 20.388], [8.441, 8.377, 22.15], [8.244, 1.37, 20.1], [0.281, 6.572, 18.964], [9.485, 10.161, 20.569], [0.793, 10.122, 24.167], [7.061, 6.858, 19.818], [9.799, 3.319, 16.784], [5.943, 7.35, 15.087], [3.491, 1.285, 16.8], [1.139, 6.78, 12.414], [4.679, 8.428, 18.563], [9.785, 8.248, 18.551], [1.921, 8.414, 16.271], [0.389, 2.904, 18.569], [1.78, 1.492, 17.891], [10.302, 3.06, 14.031], [3.576, 9.245, 12.682], [3.139, 9.709, 16.355], [6.578, 4.498, 11.979], [6.938, 1.302, 15.786], [3.511, 5.521, 12.414], [6.879, 3.186, 16.47], [7.343, 6.551, 14.116], [4.654, 4.275, 11.422], [3.192, 7.895, 11.317], [0.284, 9.114, 16.199], [8.015, 4.738, 16.843], [6.558, 4.728, 18.539], [4.048, 3.216, 17.259], [6.956, 10.121, 20.444], [4.32, 10.046, 20.549], [1.515, 4.183, 15.766], [1.784, 6.652, 20.298]]}, "run_times": ["melt and quench of 2 cells with the learned potential PET-MAD, 64 runs (170 atoms): 2,104 to 5,144 s each on 4 vCPUs (AMD EPYC, Intel Xeon).", "r²SCAN relaxation, 128 runs (170 atoms): 124 to 938 s each on 16 vCPUs (AMD EPYC, Intel Xeon).", "HSE06 single point, 3 runs (170 atoms): 432 to 1,078 s each on 16 vCPUs (AMD EPYC, Intel Xeon)."]}